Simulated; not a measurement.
{"formula": "LiTl2MnBr5", "space_group": "Cmc2_1", "property": "Bader charges", "method": {"name": "r²SCAN+U+rVV10 (U = 1.7 eV on Mn), with Bader's analysis of the density", "program": "our DFT code", "known_error": "In our tests on over 100 crystals, our DFT code's and VASP's mean charges of an element differed by 0.01 e in the median, and by about 0.3 e at most, in perchlorates, where our DFT code's match a calculation with all the electrons."}, "notes": ["Sites are numbered by element in the order of the structure's list, and are given only where an element's atoms differ by 0.05 e or more.", "A Bader charge is not an oxidation state: in a salt it's usually smaller, and in an alloy it also counts how the atoms share the space.", "Our own script averages the atoms' charges, and gives any maximum of the density on a bond between two like atoms of a non-metal or metalloid to those atoms.", "The values leave out spin–orbit coupling.", "The remaining notes are on the crystal's structure and ground state.", "In our tests on five chlorides and bromides, the gap in r²SCAN with a U was up to 1.5 eV too narrow.", "With spin–orbit coupling a gap in r²SCAN+U+rVV10 is usually too narrow, so it needn't be nearer the real one than the gap without.", "r²SCAN+U+rVV10 can choose the wrong magnetic order, or give one to a crystal that really has none."], "caution": "The crystal's structure or ground state is in some doubt; see the notes after the results.", "structure": {"cell": {"a": 4.107, "b": 18.756, "c": 13.547}, "sites": [["Li", "4a", 0, 0.0597, 0], ["Tl", "4a", 0, 0.3692, 0.1355], ["Tl", "4a", 0, 0.3934, 0.7633], ["Mn", "4a", 0, 0.292, 0.425], ["Br", "4a", 0, -0.0024, 0.1581], ["Br", "4a", 0, 0.1519, 0.4448], ["Br", "4a", 0, 0.1913, 0.0613], ["Br", "4a", 0, 0.2175, 0.7928], ["Br", "4a", 0, 0.4362, 0.3971]], "relaxed_in": "r²SCAN+U+rVV10 (U = 1.7 eV on Mn)", "starting_structure": "a calculated one from the Alexandria database"}, "values": {"mean_charges_e": {"Li": 0.89, "Tl": 0.69, "Mn": 1.36, "Br": -0.73}, "charges_of_unlike_sites_e": {"Br1": -0.72, "Br2": -0.68, "Br3": -0.75, "Br4": -0.69, "Br5": -0.8}, "mean_basin_volumes_Å3": {"Li": 3.8, "Tl": 30.6, "Mn": 12.7, "Br": 36.6}}, "ground_state": {"method": "r²SCAN+U+rVV10", "program": "our DFT code", "energy_above_hull_meV_per_atom": 22, "magnetic_order": "antiferromagnetic", "kind_of_order_is_decided_in_this_method": false}, "notes_on_the_results": {"notes": ["The remaining notes are on the crystal's structure and ground state.", "The magnetic order is undecided, since the lowest states are too close to rank with confidence."]}, "run_times": {"this_property": ["Our DFT code, r²SCAN+U+rVV10 single point with Bader charges (18 atoms, 80 k-points, spin-polarised): 2.9 min on 16 vCPUs (Intel Xeon)."]}}